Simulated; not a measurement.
{"formula": "Ag5PS4Cl2", "space_group": "Amm2", "property": "elastic stiffness", "method": {"name": "r²SCAN, from the stresses under strains of about 1% with the atoms relaxed, at 0 K", "program": "dft", "known_error": "In our tests of r²SCAN on semiconductors and insulators without moments, the bulk modulus was typically 6% from the measured one (167 crystals), and the shear modulus 4%, mostly too high (57)."}, "notes": ["The constants are the independent ones, in Voigt's notation, with x along a and y in the plane of a and b.", "The first three moduli are a polycrystal's, as Hill's means of Reuss's and Voigt's bounds, and they give the sound speeds and the Debye temperature. The hydrostatic bulk modulus is a single crystal's, in the limit of zero pressure. The minimum conductivity is Cahill's estimate of what vibrations alone would carry in the same solid fully disordered, at high temperature, and isn't the crystal's.", "An elastically stable crystal can still have unstable vibrations.", "The remaining notes are on the crystal's structure and ground state.", "r²SCAN puts Cu's and Ag's filled d levels too high, so such a compound's gap is typically 0.6 to 1.1 eV too narrow, and can close."], "caution": "Some of these results are doubtful; see the notes after them.", "structure": {"cell": {"a": 7.419, "b": 11.22, "c": 6.211}, "sites": [["Ag", "2a", 0, 0, 0], ["Ag", "8f", 0.2803, 0.1945, 0.4562], ["P", "2b", 0.5, 0, 0.0547], ["S", "4c", 0.272, 0, 0.2467], ["S", "4e", 0.5, 0.1463, 0.8524], ["Cl", "4d", 0, 0.1698, 0.7053]], "relaxed_in": "r²SCAN", "starting_structure": "a measured one from the Crystallography Open Database"}, "values": {"bulk_modulus_GPa": 49.7, "shear_modulus_GPa": 9.3, "young_modulus_GPa": 26.2, "poisson_ratio": 0.41, "elastically_stable": true, "elastic_constants_GPa": {"C11": 73.8, "C12": 40.5, "C13": 40.9, "C22": 84.5, "C23": 43.9, "C33": 51.8, "C44": 11.8, "C55": 10.8, "C66": 3.3}, "density_g_per_cm3": 4.94, "hydrostatic_bulk_modulus_GPa": 48.3, "bulk_modulus_bounds_GPa": [48.3, 51.2], "shear_modulus_bounds_GPa": [7.7, 10.8], "universal_anisotropy_index": 2.1, "bulk_over_shear_modulus": 5.37, "young_moduli_along_x_y_z_GPa": [40.8, 46.5, 21.7], "linear_compressibilities_along_x_y_z_per_TPa": [4.7, 2.64, 13.4], "longitudinal_sound_speed_km_per_s": 3.54, "transverse_sound_speed_km_per_s": 1.37, "mean_sound_speed_km_per_s": 1.55, "debye_temperature_K": 166, "minimum_lattice_thermal_conductivity_W_per_m_K": 0.45}, "ground_state": {"method": "r²SCAN", "program": "dft", "energy_above_hull_meV_per_atom": 0, "magnetic_order": "none"}, "notes_on_the_results": {"notes": ["The crystal is so anisotropic that its polycrystal's shear modulus, and what follows from that, is only a rough guide."]}, "run_times": {"this_property": ["r²SCAN relaxation in a fixed cell for the elastic constants, 6 runs (12 atoms, 72 k-points): from 17 s to 27 s (both of those: 5 steps) on 16 vCPUs (AMD EPYC), summing to 2.1 min.", "r²SCAN relaxation in a fixed cell for the elastic constants (12 atoms, 72 k-points, 3 steps): 33 s on 4 vCPUs (AMD EPYC).", "Together these used 36 vCPU-minutes."]}}